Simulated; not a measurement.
{"formula": "CoNiAs", "space_group": "Amm2", "property": "altermagnetism and spin splitting", "method": {"name": "r²SCAN", "program": "dft", "known_error": "Its classing of a given order agreed with a second analysis for all 137 antiferromagnets in our tests, so it is as sure as the calculated order and structure."}, "notes": ["The remaining notes are on the crystal's structure and ground state.", "r²SCAN puts the magnetic metals Cr, Fe and Co too low in energy beside many of their compounds, so one that has been made can seem unstable, most of all where that element is among its competing phases.", "r²SCAN can give a metal moments that are too large, or that the real one lacks, and can choose the wrong order."], "caution": "The crystal's structure or ground state is in some doubt; see the notes after the results.", "values": {"is_altermagnet": false, "largest_spin_moment_within_a_sphere_μB": 1.39}, "structure": {"cell": {"a": 3.513, "b": 10.289, "c": 6.078}, "sites": [["Co", "2a", 0, 0, 0], ["Co", "4d", 0, 0.208, 0.4221], ["Ni", "2b", 0.5, 0, 0.3503], ["Ni", "4e", 0.5, 0.126, 0.7366], ["As", "2a", 0, 0, 0.6028], ["As", "4e", 0.5, 0.1673, 0.1098]], "relaxed_in": "r²SCAN", "starting_structure": "a calculated one from the Materials Project"}, "ground_state": {"method": "r²SCAN", "program": "dft", "energy_above_hull_meV_per_atom": 112, "magnetic_order": "antiferromagnetic"}, "notes_on_the_results": {"notes": ["In the calculated order, spins are parallel out to 3.04 Å, and opposed in all of the Co2–Co2 pairs at 3.16 Å and in all of the Co1–Co2 pairs at 3.34 Å. An element's sites are numbered as they come in the structure. The real crystal's pattern can be another.", "It isn't an altermagnet, since a translation takes one spin's atoms to the other's, which makes the two spins' bands the same at every k-point. None of the orders that were searched is one.", "The remaining notes are on the crystal's structure and ground state.", "The crystal's relaxation began in space group P-62m with 9 atoms in the primitive cell, and didn't keep that symmetry.", "Another structure of this formula, one from OQMD in space group P4/nmm, lies 40 meV per atom below the crystal."]}}